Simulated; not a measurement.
{"formula": "Rh2Al9", "space_group": "P2_1/c", "property": "surface energy and work function", "of": {"face": "(0 0 1)", "terminations": ["half a plane of Rh, with 2 Al at 0.52 Å beneath it as cut", "half a plane of Rh, with Al at 1.12 Å beneath it as cut"]}, "method": {"name": "r²SCAN on a slab", "program": "dft", "known_error": "In our r²SCAN tests, work functions were 0.2 eV too low on average and up to 0.7 (37 faces of 16 crystals), and five elements' mean surface energies within 21% of measurement; compounds' are untested."}, "notes": ["The surface stress is rough: in our test on one face of a metal, it went from 0.8 to 1.9 N/m with the mesh and the thickness.", "The cut leaves half of one plane on each side, and a face that ends in a whole plane can have very different values.", "The cut breaks 34.5 Al–Al (2.73 to 3.27 Å) and 13.5 Rh–Al (2.45 to 2.59 Å) bonds per nm², for the two new faces together.", "The slab's two sides differ, so its energy and stress are their means, and any pair of numbers is in the order of the terminations.", "The slab is bare and stoichiometric. A learned potential (PET-OMat) chose its cut and starting positions, from which r²SCAN relaxed it, with its middle held. A reconstruction may have been missed, and no other thickness was tried."], "caution": "Some of these results are doubtful; see the notes after them.", "values": {"mean_surface_energy_J_per_m2": 1.63, "work_function_eV": [4.34, 3.92], "mean_tensile_surface_stress_averaged_over_directions_N_per_m": 1.1, "outer_atoms_move_out_from_slab_middle_A": [{"Rh": -0.47}, {"Rh": -0.17}]}, "structure": {"cell": {"a": 6.322, "b": 6.422, "c": 8.677, "beta": 95.13}, "sites": [["Rh", "4e", 0.2638, 0.1229, 0.8313], ["Al", "2a", 0, 0, 0], ["Al", "4e", 0.0966, 0.7121, 0.2264], ["Al", "4e", 0.2133, 0.1064, 0.5396], ["Al", "4e", 0.3883, 0.6956, 0.4965], ["Al", "4e", 0.4018, 0.0226, 0.2698]], "relaxed_in": "r²SCAN", "starting_structure": "a measured one from the Crystallography Open Database", "slab": {"atoms": 88, "thickness_A": 17.3, "surface_cell": {"a": 6.42, "b": 12.64, "gamma": 90.0}}}, "ground_state": {"method": "r²SCAN", "program": "dft", "energy_above_hull_meV_per_atom": 0, "magnetic_order": "none"}, "notes_on_the_results": {"notes": ["Relaxing forms new Rh–Al bonds of 2.60 Å in place of severed ones.", "It moves Al atoms by up to 1.4 Å, so the values are of a face that has rearranged, and may no longer end as it was cut.", "Another cut of this face gives 1.53 J/m², as the mean of its two sides."]}, "run_times": {"this_property": ["The learned potential PET-OMat, first guess at the structure, which DFT may not use (22 atoms): 12 s on 4 vCPUs (AMD EPYC).", "The learned potential PET-OMat, screening and relaxations of candidate slabs, 4 runs: from 83 s (at most 112 atoms, 1 face) to 4.2 min (at most 112 atoms, 12 faces) on 16 vCPUs (AMD EPYC), summing to 9.4 min.", "r²SCAN relaxation in a fixed cell, 4 runs (cell with vacuum): from 5.1 min (44 atoms, 30 k-points, 3 steps) to 46 min (88 atoms, 18 k-points, 11 steps) on 16 vCPUs, summing to 82 min.", "r²SCAN single point, 8 runs: from 21 s (22 atoms, 648 k-points) to 5.3 min (88 atoms, 45 k-points, cell with vacuum) on 16 vCPUs (AMD EPYC), summing to 13 min.", "Together these used 28 vCPU-hours.", "These runs were for 4 cuts of its faces together."]}}